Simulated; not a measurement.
{"formula": "C14H14N4", "space_group": "P-1", "property": "spin–orbit splittings at the band edges", "method": {"name": "r²SCAN with spin–orbit coupling", "program": "dft", "known_error": "In our tests on 11 semiconductors with no atom heavier than tellurium, r²SCAN's split-off energies were typically 5% under the measured ones (in Carrier and Wei, arXiv:cond-mat/0403409), while its gaps are usually too narrow, and its spin splittings have had only one test against measurement (Sakano et al., arXiv:1205.3005)."}, "notes": ["The bands, and so the gap, were made self-consistent with spin–orbit coupling, with no atom moved.", "The crystal has an inversion, which with time reversal keeps every level twofold, so no band's spins are split.", "Coordinates of k are in the reciprocal axes of the conventional cell.", "The remaining notes are on the crystal's structure and ground state.", "In a crystal of molecules, the gap in r²SCAN+rVV10 was typically 35 to 45% narrower than by G₀W₀ in our tests."], "structure": {"cell": {"a": 5.901, "b": 6.817, "c": 7.754, "alpha": 100.88, "beta": 98.52, "gamma": 106.15}, "sites": [["C", "2i", 0.0058, 0.2663, 0.015], ["C", "2i", 0.0373, 0.1686, 0.7086], ["C", "2i", 0.1066, 0.3618, 0.2066], ["C", "2i", 0.1488, 0.2652, 0.8869], ["C", "2i", 0.2431, 0.8258, 0.0446], ["C", "2i", 0.3375, 0.9176, 0.2262], ["C", "2i", 0.4062, 0.5461, 0.4602], ["H", "2i", -0.0248, 0.3463, 0.2943], ["H", "2i", 0.1444, 0.1609, 0.6064], ["H", "2i", 0.2547, 0.5188, 0.5296], ["H", "2i", 0.3426, 0.3392, 0.925], ["H", "2i", 0.3614, 0.8226, 0.9501], ["H", "2i", 0.4895, 0.7164, 0.4835], ["H", "2i", 0.5311, 0.9892, 0.2772], ["N", "2i", 0.2016, 0.9233, 0.349], ["N", "2i", 0.3301, 0.4573, 0.2688]], "relaxed_in": "r²SCAN+rVV10", "starting_structure": "a measured one from the Crystallography Open Database"}, "values": {"r²SCAN_gap_without_the_coupling_eV": 3.27, "r²SCAN_gap_with_the_coupling_eV": 3.27, "valence_top_at": "near k = (−0.06, 0.1, 0.37)", "conduction_bottom_at": "near k = (0.46, −0.04, 0.04)", "valence_spin_splitting_meV": 0, "valence_spin_splitting_coefficient_α_eV_Å": 0, "conduction_spin_splitting_meV": 0, "conduction_spin_splitting_coefficient_α_eV_Å": 0}, "ground_state": {"method": "r²SCAN+rVV10", "program": "dft", "energy_above_hull_meV_per_atom": 230, "magnetic_order": "none"}, "notes_on_the_results": {"notes": ["Without the coupling, neither edge is a threefold level that lies clear of the other bands, so no split-off energy is given."]}, "run_times": {"this_property": ["r²SCAN single point, 2 runs (32 atoms): 5 s (36 k-points) and 11 s (140 k-points) on 16 vCPUs (AMD EPYC).", "r²SCAN single point with band energies, 3 runs (32 atoms, 36 k-points): from 6 s (bands at 15 k-points) to 9 s (bands at 155 k-points) on 16 vCPUs (AMD EPYC), summing to 23 s.", "r²SCAN+SOC single point with band energies (32 atoms, 36 k-points, with a search for the band edges over many further k-points): 15 s on 16 vCPUs (AMD EPYC).", "Together these used 14 vCPU-minutes."]}}